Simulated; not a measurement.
{"formula": "Mg13Ag2", "space_group": "P-1", "property": "Bader charges", "method": {"name": "r²SCAN, with Bader's analysis of the density", "program": "our DFT code", "known_error": "In our tests on over 100 crystals, our DFT code's and VASP's mean charges of an element differed by 0.01 e in the median, and by about 0.3 e at most, in perchlorates, where our DFT code's match a calculation with all the electrons."}, "notes": ["Sites are numbered by element in the order of the structure's list, and are given only where an element's atoms differ by 0.05 e or more.", "A Bader charge is not an oxidation state: in a salt it's usually smaller, and in an alloy it also counts how the atoms share the space.", "Our own script averages the atoms' charges, and gives any maximum of the density on a bond between two like atoms of a non-metal or metalloid to those atoms.", "Electrons between the atoms, as in an electride, count as an atom's unless the density has a maximum there."], "values": {"mean_charges_e": {"Mg": 0.48, "Ag": -3.12}, "charges_of_unlike_sites_e": {"Mg1": 0.88, "Mg2": 0.61, "Mg3": -0.61, "Mg4": 0.86, "Mg5": 0.12, "Mg6": 1.01, "Mg7": 0.69}, "mean_basin_volumes_Å3": {"Mg": 17.4, "Ag": 46.3}}, "structure": {"cell": {"a": 6.016, "b": 7.494, "c": 7.886, "alpha": 65.85, "beta": 79.15, "gamma": 83.8}, "sites": [["Mg", "1a", 0, 0, 0], ["Mg", "2i", 0.1267, 0.4768, 0.7534], ["Mg", "2i", 0.1963, 0.2134, 0.174], ["Mg", "2i", 0.2538, 0.9386, 0.5806], ["Mg", "2i", 0.3211, 0.6654, 0.9801], ["Mg", "2i", 0.3623, 0.4121, 0.3955], ["Mg", "2i", 0.4849, 0.1387, 0.7925], ["Ag", "2i", 0.0621, 0.7635, 0.3799]], "relaxed_in": "r²SCAN", "starting_structure": "a calculated one from the Alexandria database"}, "ground_state": {"method": "r²SCAN", "program": "our DFT code", "energy_above_hull_meV_per_atom": 36, "magnetic_order": "none"}, "run_times": {"this_property": ["Our DFT code, r²SCAN single point with Bader charges (15 atoms, 288 k-points): 37 s on 16 vCPUs (AMD EPYC)."]}}